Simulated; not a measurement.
{"formula": "Cs3Ca(AsO4)2", "space_group": "C2/m", "property": "refractive index and optical absorption", "method": {"name": "r²SCAN by independent particles, moved to HSE06's gap, without excitons, local fields, phonons or spin–orbit coupling", "program": "dft", "known_error": "We have no test on magnets, and in our tests on 54 other crystals with direct gaps over 1.2 eV, it missed the refractive index measured below the gap by 3% on average."}, "notes": ["In a magnet one shift for all transitions is crude, and those within an ion's own shell, which colour many such crystals, are missing. Local fields, which are strong in a molecule or a molecular ion, would lower the index most along its bonds, and can halve the birefringence.", "The onsets share the error of HSE06's gap. We have no test on such magnets, and in our tests on 44 magnetic insulators of 3d metals HSE06 missed the measured gap by 0.7 eV on average.", "Coordinates of k are in the reciprocal axes of the conventional cell.", "The remaining notes are on the crystal's structure and ground state.", "Where the moments lie on non-metals, the gap in r²SCAN can be far narrower than a hybrid functional's.", "r²SCAN can choose the wrong magnetic order, or give one to a crystal that really has none."], "caution": "Some of these results are doubtful; see the notes after them.", "structure": {"cell": {"a": 10.714, "b": 6.125, "c": 8.135, "beta": 97.75}, "sites": [["Cs", "2a", 0, 0, 0], ["Cs", "4i", 0.3201, 0, 0.288], ["Ca", "2c", 0, 0, 0.5], ["As", "4i", 0.3545, 0, 0.7308], ["O", "4i", 0.1958, 0, 0.6837], ["O", "4i", 0.3805, 0, 0.9444], ["O", "8j", 0.0818, 0.2727, 0.3404]], "relaxed_in": "r²SCAN", "starting_structure": "a calculated one from the Alexandria database"}, "values": {"refractive_index_at_long_wavelengths": 1.96, "electronic_permittivity": 3.96, "refractive_index_at_589_nm": 1.3, "refractive_index_at_589_nm_by_polarisation": {"at 43° from a": 0.47, "along b": 1.68, "at 35° from c": 1.74}, "birefringence_at_long_wavelengths": 0.724, "birefringence_at_589_nm": 1.264, "abbe_number": null, "onset_of_direct_absorption_at_1_per_μm_eV": 1.51, "onset_above_band_gap_eV": 0.0, "onset_of_direct_absorption_at_10_per_μm_eV": 1.53, "direct_absorption_at_589_nm_per_μm": 2.0, "efficiency_of_an_ideal_solar_cell_0.5_μm_thick_by_direct_absorption_percent": 30.0}, "ground_state": {"method": "r²SCAN", "program": "dft", "energy_above_hull_meV_per_atom": 56, "magnetic_order": "ferromagnetic", "kind_of_order_is_decided_in_this_method": false}, "notes_on_the_results": {"notes": ["Every transition is moved up by 0.74 eV, which makes the least direct gap 1.51 eV, as in HSE06. That is also its band gap.", "The transition across r²SCAN's least direct gap, at the zone-boundary point k = (1, 0, −0.5), is weak: its Kane energy 2|p|²/m is 0.48 eV, as a mean over polarisations. No transition at that point up to 3.0 eV higher has a mean Kane energy of 1 eV. But absorption is strong just above that gap, so the transition across the least direct gap doesn't describe the edge.", "Some polarisation reaches 1 per μm at 1.51 eV, and each has done so by 2.29 eV. But they don't all reach it at once until 2.84 eV.", "Up to 9 eV, the mean ε₂, smoothed by 0.1 eV, has peaks of 7.4 at 1.6 eV, 1.6 at 2.4 eV, 0.24 at 5.4 eV and 3.1 at 8.1 eV.", "Light of 589 nm lies above the direct gap, so the index there is the real part of a complex one, which we haven't tested and which can change fast with the wavelength. The mean index rises by 0.0824 from 656 to 486 nm, for an Abbe number of 3.9, which doesn't count, since the crystal absorbs at or near those wavelengths.", "The mean indices, the absorption, its onsets and the efficiency are from n and k averaged over the three principal polarisations, whose permittivities are the eigenvalues of the complex tensor. The electronic permittivity is the mean of those eigenvalues in the static limit, and so needn't be the mean index squared. At 589 nm the three polarisations have indices of 0.48, 1.68 and 1.73, and coefficients 4πk/λ of 4.9, 0.29 and 0.68 per μm. The onsets that are given for single polarisations are for linear ones, which needn't be these. Where the polarisations differ much, a real film or powder can be far from their mean, depending on its grains' size and orientation. Strong transitions at lower photon energies push at least one polarisation's ε₁ near or below zero there. Local fields and those transitions' lifetimes would move and weaken that resonance, so the values at this wavelength are only rough.", "Sunlight (AM1.5G) offers 28.6 mA/cm² above the band gap of 1.51 eV, of which a film 500 nm thick on a mirror, with no reflection at its front, absorbs 26.9. With only the radiative loss of a perfect absorber with that gap, a film's efficiency would be 30.0%.", "The remaining notes are on the crystal's structure and ground state.", "The crystal's relaxation began in space group P-3m1 with 14 atoms in the primitive cell, and didn't keep that symmetry.", "The magnetic order is undecided, since the lowest states are too close to rank with confidence.", "The gap depends on the order: in r²SCAN and on the same k-points, another state, with opposed spins and no net moment, has a gap that is 0.10 eV wider."]}, "run_times": {"this_property": ["HSE06 single point with band energies (14 atoms, 30 k-points, bands at 6 k-points, spin-polarised): 33 s on 16 vCPUs (Intel Xeon).", "r²SCAN single point with independent-particle optics (14 atoms, 144 k-points, 72-point k-mesh for the optics, 115 bands, k·p interpolation between the k-points, spin-polarised): 32 s on 16 vCPUs (Intel Xeon).", "r²SCAN single point with independent-particle optics (14 atoms, 144 k-points, 1 k-point for the optics, 25 empty bands, spin-polarised): 43 s on 16 vCPUs (Intel Xeon).", "Together these used 29 vCPU-minutes."]}}